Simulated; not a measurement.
{"formula": "Ir2ZrIn", "space_group": "Pmmm", "property": "plasma frequency and Fermi velocity", "method": {"name": "r²SCAN", "program": "The DFT code and BoltzTraP2 26.3.1", "known_error": "In our tests on 28 metals, its plasma frequencies missed the measured ones by 13% in the median and were mostly too high, most of all in the magnets Fe and FeSn, at 1.7 and 2.6 times the measured."}, "notes": ["BoltzTraP2 interpolated the bands from 476 irreducible k-points. The sums over the Fermi surface are at 300 K, without spin–orbit coupling. The plasma frequency is Drude's, unscreened. All electrons are taken to have one mean free path λ, which isn't calculated. Correlations that make electrons heavier are left out."], "caution": "The crystal's structure or ground state is in some doubt; see the notes after the results.", "structure": {"cell": {"a": 3.117, "b": 3.627, "c": 6.102}, "sites": [["Ir", "2q", 0, 0, 0.2477], ["Zr", "1f", 0.5, 0.5, 0], ["In", "1h", 0.5, 0.5, 0.5]], "relaxed_in": "r²SCAN", "starting_structure": "a calculated one from the Alexandria database"}, "values": {"plasma_frequency_eV": 5.06, "rms_fermi_velocity_1e5_m_per_s": 8.34, "resistivity_times_mean_free_path_1e-16_ohm_m2": 16.3, "lowest_plasma_frequency_eV": 2.3, "highest_plasma_frequency_eV": 7.06, "resistivity_times_mean_free_path_along_best_axis_1e-16_ohm_m2": 8.38, "resistivity_times_mean_free_path_along_worst_axis_1e-16_ohm_m2": 76.7}, "ground_state": {"method": "r²SCAN", "program": "dft", "energy_above_hull_meV_per_atom": 67, "magnetic_order": "none"}, "notes_on_the_results": {"notes": ["The plasma frequency is 7.06 eV along b, 4.65 along a and 2.30 along c, with a root mean square of 5.06. On their own k-mesh, these sums have 0.24 states per eV and atom at the Fermi level.", "The resistivity times λ is 8.38 × 10⁻¹⁶ Ω m² along b, 19.2 along a and 76.7 along c, with a harmonic mean of 16.3.", "The remaining notes are on the crystal's structure and ground state.", "The crystal lies 67 meV per atom above another structure of this formula, one from OQMD in space group I4/mmm."]}, "run_times": {"this_property": ["r²SCAN single point with band energies, 3 runs (4 atoms, 640 k-points): from 14 s (bands at 195 k-points) to 25 s (bands at 320 k-points) on 4 vCPUs (Intel Xeon), summing to 57 s.", "BoltzTraP2, band interpolation and Boltzmann transport, 2 runs (4 atoms, 5 bands): 12 s (476 irreducible k-points) and 15 s (195 irreducible k-points) on 4 vCPUs (AMD EPYC).", "Together these used 5.6 vCPU-minutes."]}}